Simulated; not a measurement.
{"material": "amorphous Ge₁₂Se₆₄Te₂₄", "family": "infrared chalcogenide glasses", "design": {"base": "Se", "second": "Ge", "second_percent": 12, "third": "Te", "third_percent": 24, "fourth": null, "fourth_percent": 0}, "nominal_atomic_percent": {"Ge": 12.0, "Se": 64.0, "Te": 24.0}, "method": "One cell of this glass, which learned potentials quenched from the melt and DFT then relaxed. One cell's values scatter about the glass's. The melts were cooled under a load, which was chosen to bring six trial glasses near their measured densities. So fast a quench leaves more disorder than a real glass has, and the composition may really crystallise or unmix. VASP then calculated the cells in r²SCAN+rVV10 at one k-point, without spin. A cell counts as relaxed if no force is over 0.15 eV/Å. A learned potential proposes how the ions follow a strain or a field, and directions in which it slides are pinned. That can leave one cell's modulus a fifth too high. The moduli are Voigt's averages, an upper bound. Neighbours are counted within 0.4 Å of the sum of their covalent radii but not across four-membered rings, and their means are over the atoms. The mean bond length averages each kind of bond's median. The formation energy is from the elements' crystals and molecules, whose runs had their own cutoff and k-meshes, with no correction. The electrons' responses are plain r²SCAN's. The spectrum is of independent electrons on a finer mesh, with the empty bands raised by HSE06's shift. Tauc's line is fitted where α is 100,000 to 400,000 per cm. The index is at 1550 nm, from that spectrum alone. The index leaves out the defects' absorption, below the Tauc gap or under 0.25 eV in r²SCAN. A nearly gapless cell's index can be a fifth from the others'.", "check_against_measurements": {"summary": "Against measurements on chalcogenide films and glasses, this method's mean error, and its root-mean-square error in a change, were: density 3% low and 4% (32 cases, and 1 with no value); Young's modulus 14% low and 20% (32 cases); index 7% high and 11% (18 cases); dielectric constant κ 4% high and 24% (8 cases, and 2 with no value); Tauc gap 22% low and 29% (27 cases). Over amorphous materials of all sorts, they were 1% high and 2% for 50 bond lengths, and 1% high and 13% for 53 coordination numbers. Between like materials the Tauc gap did no better than predicting no change. There were too few cases to judge dielectric constant κ. No formation energy or thermal conductivity was compared.", "properties": {"density": {"bar": "met", "least_change_taken_as_resolved": "10%"}, "Young's modulus": {"bar": "missed, with an error in a change of 20%, against a bar of 13% and 44% for predicting no change", "least_change_taken_as_resolved": "22%"}, "refractive index": {"bar": "missed, with an error in a change of 11%, against a bar of 3.5% and 22% for predicting no change", "least_change_taken_as_resolved": "13%"}, "mean bond length": {"bar": "missed, with an error in a change of 2.7% among films, against a bar of 2% and 22% for predicting no change", "least_change_taken_as_resolved": "4%"}, "mean coordination number": {"bar": "missed, with an error in a change of 13% (15% among films), against a bar of 10% and 69% for predicting no change", "least_change_taken_as_resolved": "17%"}}, "failed": {"Tauc gap, between like materials": "an error in a change of 29%, against a bar of 9% and 24% for predicting no change"}}, "atoms_in_the_cell": {"Ge": 12, "Se": 64, "Te": 24}, "density_g_per_cm3": 4.524, "youngs_modulus_gpa": 15.418, "mean_coordination": 2.24, "mean_bond_length_angstrom": 2.462, "formation_energy_ev_per_atom": -0.013, "static_dielectric_constant": 11.391, "refractive_index": 2.927, "tauc_gap_ev": 1.198, "bulk_modulus_gpa": 11.994, "shear_modulus_gpa": 5.996, "electronic_dielectric_constant": 8.381, "hse06_gap_between_levels_at_gamma_ev": 1.321, "failures": [], "structure_from_the_learned_potential": {"cubic_cell_side_angstrom": 14.743, "positions_angstrom": {"Ge": [[13.688, 1.741, 13.409], [4.797, 7.022, 3.403], [10.215, 12.68, 3.136], [11.517, 9.562, 1.684], [2.59, 14.058, 11.061], [11.62, 13.152, 6.24], [8.075, 13.216, 13.334], [5.349, 13.314, 12.06], [7.227, 14.418, 1.842], [4.994, 0.696, 3.865], [6.414, 10.337, 7.099], [9.322, 8.979, 8.533]], "Se": [[0.723, 2.2, 5.323], [4.029, 0.493, 12.532], [12.097, 12.406, 9.961], [6.105, 12.023, 13.922], [1.437, 10.95, 13.835], [2.066, 12.856, 0.335], [10.275, 3.242, 7.986], [8.078, 12.239, 2.182], [9.747, 2.895, 1.463], [6.413, 6.115, 8.813], [7.618, 12.127, 8.073], [10.93, 13.825, 8.414], [1.238, 6.438, 14.528], [7.453, 13.964, 11.168], [4.897, 6.398, 1.109], [5.826, 1.949, 9.141], [12.693, 5.497, 1.614], [2.38, 0.362, 8.929], [1.984, 2.502, 9.842], [13.75, 8.323, 4.065], [3.566, 2.505, 3.156], [2.558, 12.186, 2.607], [9.748, 12.043, 5.344], [4.858, 14.171, 1.843], [14.038, 0.858, 11.174], [0.189, 7.402, 6.792], [11.227, 7.969, 11.171], [0.937, 5.567, 8.248], [5.022, 9.449, 8.822], [4.745, 7.382, 7.763], [12.138, 11.82, 2.068], [3.428, 3.982, 4.968], [8.053, 8.684, 6.557], [0.891, 10.583, 2.879], [11.508, 9.211, 7.614], [3.843, 12.083, 10.711], [9.314, 7.148, 10.064], [6.366, 7.283, 12.546], [10.028, 11.907, 13.294], [2.607, 7.653, 4.047], [4.511, 14.692, 6.092], [8.457, 10.808, 9.817], [8.162, 0.517, 14.578], [0.412, 13.611, 11.915], [8.935, 4.829, 12.731], [14.01, 2.055, 7.139], [0.778, 9.013, 11.457], [13.077, 8.633, 0.123], [13.534, 11.852, 5.887], [2.098, 8.768, 2.021], [11.895, 0.573, 5.162], [11.445, 8.342, 3.741], [10.823, 0.243, 3.062], [11.743, 3.045, 13.348], [5.534, 5.698, 11.028], [7.319, 1.245, 3.622], [9.357, 9.623, 0.763], [0.973, 2.717, 14.173], [7.946, 3.429, 11.086], [5.267, 10.986, 5.148], [13.211, 0.077, 0.305], [14.313, 2.571, 3.285], [5.416, 5.248, 4.901], [13.741, 5.862, 11.81]], "Te": [[2.867, 4.889, 1.003], [7.859, 4.118, 0.204], [14.374, 5.802, 3.446], [1.711, 9.408, 7.297], [6.557, 8.888, 3.348], [6.516, 2.607, 6.724], [0.638, 10.97, 9.333], [13.331, 4.532, 7.82], [11.471, 13.656, 12.058], [2.728, 7.56, 10.864], [1.273, 4.824, 12.488], [10.842, 4.464, 3.087], [12.303, 3.842, 10.951], [12.889, 7.71, 9.181], [3.221, 12.431, 6.047], [4.035, 3.774, 8.92], [0.44, 0.525, 1.826], [4.288, 8.823, 12.763], [8.407, 6.78, 3.234], [9.777, 1.919, 10.134], [8.907, 7.082, 0.559], [13.601, 10.802, 13.632], [9.144, 1.726, 6.255], [0.302, 13.319, 7.401]]}}, "structure_relaxed_by_dft": {"cubic_cell_side_angstrom": 14.887, "positions_angstrom": {"Ge": [[13.955, 1.818, 13.595], [4.836, 7.034, 3.331], [10.35, 12.813, 3.165], [11.669, 9.689, 1.74], [2.555, 14.189, 11.199], [11.655, 13.133, 6.331], [8.086, 13.395, 13.464], [5.326, 13.431, 12.211], [7.315, 14.599, 1.869], [5.145, 0.752, 3.937], [6.458, 10.418, 7.162], [9.387, 9.149, 8.631]], "Se": [[0.77, 2.187, 5.343], [4.033, 0.505, 12.613], [12.117, 12.434, 10.112], [6.121, 12.189, 14.099], [1.391, 11.038, 13.909], [1.855, 13.014, 0.315], [10.407, 3.21, 8.135], [8.255, 12.417, 2.086], [9.921, 2.864, 1.35], [6.432, 6.217, 9.014], [7.615, 12.254, 8.122], [11.024, 13.85, 8.511], [1.283, 6.449, 14.634], [7.43, 14.049, 11.275], [4.95, 6.313, 1.074], [5.861, 2.096, 9.203], [12.918, 5.499, 1.549], [2.284, 0.32, 9.065], [1.999, 2.459, 10.051], [13.925, 8.319, 4.068], [3.612, 2.474, 3.236], [2.534, 12.261, 2.485], [9.789, 12.089, 5.33], [4.954, 14.258, 1.998], [14.15, 0.835, 11.35], [0.215, 7.601, 6.785], [11.414, 8.114, 11.257], [0.95, 5.773, 8.33], [5.022, 9.593, 8.883], [4.782, 7.467, 7.926], [12.288, 11.959, 2.102], [3.448, 4.021, 4.997], [8.108, 8.765, 6.658], [0.902, 10.637, 2.877], [11.591, 9.53, 7.777], [3.782, 12.176, 10.913], [9.423, 7.359, 10.233], [6.287, 7.18, 12.746], [10.083, 12.148, 13.499], [2.662, 7.674, 4.005], [4.853, 14.856, 6.176], [8.461, 10.966, 9.889], [8.066, 0.583, 14.67], [0.393, 13.772, 12.127], [9.102, 4.865, 12.778], [14.264, 2.163, 7.229], [0.713, 9.07, 11.685], [13.205, 8.753, 0.159], [13.607, 11.913, 5.863], [2.03, 8.775, 1.993], [11.925, 0.467, 5.374], [11.625, 8.426, 3.789], [10.967, 0.235, 3.22], [12.013, 3.171, 13.501], [5.476, 5.674, 11.157], [7.452, 1.32, 3.616], [9.468, 9.695, 0.889], [1.137, 2.692, 14.17], [8.063, 3.419, 11.194], [5.324, 11.033, 5.163], [13.221, 0.257, 0.375], [14.46, 2.512, 3.346], [5.416, 5.33, 4.911], [13.924, 6.011, 11.847]], "Te": [[2.879, 4.859, 0.952], [8.079, 4.176, 0.121], [14.562, 5.799, 3.399], [1.806, 9.503, 7.438], [6.681, 8.81, 3.345], [6.652, 2.887, 6.843], [0.585, 11.182, 9.274], [13.605, 4.6, 7.867], [11.603, 13.768, 12.199], [2.628, 7.586, 11.025], [1.371, 5.036, 12.464], [10.992, 4.489, 2.966], [12.521, 3.957, 11.103], [12.97, 7.907, 9.226], [3.532, 12.663, 6.041], [3.894, 3.755, 8.941], [0.226, 0.276, 2.033], [4.343, 8.898, 12.755], [8.533, 6.706, 3.2], [9.951, 1.943, 10.3], [9.089, 7.157, 0.541], [13.721, 10.902, 13.764], [9.141, 1.753, 6.461], [0.2, 13.341, 7.406]]}}, "run_times": ["melt and quench on a learned NEP in LAMMPS, and an anneal on PET-MAD-S 1.6, 6 runs (100 atoms): 1,161 to 1,332 s each on 4 vCPUs (AMD EPYC).", "r²SCAN+rVV10 relaxation in VASP, 6 runs (100 atoms): 588 to 2,701 s each on 16 vCPUs (AMD EPYC, Intel Xeon).", "r²SCAN response to a field in VASP, 3 runs (100 atoms): 1,121 to 2,025 s each on 16 vCPUs (AMD EPYC, Intel Xeon).", "r²SCAN+rVV10 force constants in VASP, 3 runs (100 atoms): 670 to 948 s each on 16 vCPUs (AMD EPYC, Intel Xeon).", "r²SCAN+rVV10 elastic constants in VASP, 6 runs (100 atoms): 980 to 1,938 s each on 16 vCPUs (AMD EPYC).", "HSE06 levels in VASP, 4 runs (100 atoms): 213 to 314 s each on 16 vCPUs (AMD EPYC, Intel Xeon).", "r²SCAN optical spectrum in VASP, 4 runs (100 atoms): 364 to 820 s each on 16 vCPUs (AMD EPYC, Intel Xeon).", "r²SCAN response to a field in VASP, with no result: 178 s on 16 vCPUs (AMD EPYC)."]}